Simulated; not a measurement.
{"formula": "Sc2Pt3Cu3", "space_group": "Pmmm", "property": "Bader charges", "method": {"name": "r²SCAN, with Bader's analysis of the density", "program": "our DFT code", "known_error": "In our tests on over 100 crystals, our DFT code's and VASP's mean charges of an element differed by 0.01 e in the median, and by about 0.3 e at most, in perchlorates, where our DFT code's match a calculation with all the electrons."}, "notes": ["Sites are numbered by element in the order of the structure's list, and are given only where an element's atoms differ by 0.05 e or more.", "A Bader charge is not an oxidation state: in a salt it's usually smaller, and in an alloy it also counts how the atoms share the space.", "Our own script averages the atoms' charges, and gives any maximum of the density on a bond between two like atoms of a non-metal or metalloid to those atoms.", "Electrons between the atoms, as in an electride, count as an atom's unless the density has a maximum there.", "The values leave out spin–orbit coupling."], "structure": {"cell": {"a": 3.959, "b": 3.983, "c": 7.548}, "sites": [["Sc", "2q", 0, 0, 0.2476], ["Pt", "1b", 0.5, 0, 0], ["Pt", "1d", 0.5, 0, 0.5], ["Pt", "1e", 0, 0.5, 0], ["Cu", "1g", 0, 0.5, 0.5], ["Cu", "2t", 0.5, 0.5, 0.2534]], "relaxed_in": "r²SCAN", "starting_structure": "a calculated one from the Alexandria database"}, "values": {"mean_charges_e": {"Sc": 1.67, "Pt": -1.05, "Cu": -0.07}, "charges_of_unlike_sites_e": {"Pt1": -0.9, "Pt2": -1.28, "Pt3": -0.96, "Cu1": -0.18, "Cu2": -0.02}, "mean_basin_volumes_Å3": {"Sc": 9.4, "Pt": 20.3, "Cu": 13.1}}, "ground_state": {"method": "r²SCAN", "program": "our DFT code", "energy_above_hull_meV_per_atom": 80, "magnetic_order": "none"}, "run_times": {"this_property": ["Our DFT code, r²SCAN single point with Bader charges (8 atoms, 800 k-points): 42 s on 4 vCPUs (AMD EPYC)."]}}